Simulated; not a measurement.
{"formula": "FeSbS", "space_group": "P2_1/c", "property": "point defect", "of": {"defect": "S vacancy"}, "method": {"name": "DD-RSH-CAM supercell at one k-point, with the atoms held where r²SCAN left them after a search in PBEsol, and corrected for its size", "program": "VASP 6.6.1, with our DFT code for the band gap and the permittivities, and pydefect 0.10.1 for the correction", "known_error": "Seven anion vacancies' levels were 0.2 eV from measured ones on average."}, "notes": ["Charges from +2 to −4 were calculated, in a supercell of 72 atoms whose images lie 11.2 Å apart. There, at one mean-value k-point, away from Γ, VASP relaxed 20 defect structures with PBEsol, and then, with r²SCAN, the best at each charge that the defect held. A relaxation stops, often at its first step in the second functional, once it is predicted to gain under 4 meV more in the first or 8 meV in the second, and that gain is counted. One that runs out of steps may have up to 50 meV left. The size correction (after Kumagai and Oba) uses a static permittivity of 33 to 35 by axis."], "caution": "Some of these results are doubtful; see the notes after them.", "values": {"stable_charges": null, "transition_levels": null}, "structure": {"cell": {"a": 6.018, "b": 5.908, "c": 5.996, "beta": 112.19}, "sites": [["Fe", "4e", 0.1986, 0.0169, 0.1972], ["Sb", "4e", 0.3527, 0.6319, 0.1305], ["S", "4e", 0.1415, 0.137, 0.8288]], "relaxed_in": "r²SCAN", "starting_structure": "a measured one from the Crystallography Open Database"}, "ground_state": {"method": "r²SCAN", "program": "our DFT code", "energy_above_hull_meV_per_atom": 114, "magnetic_order": "none"}, "notes_on_the_results": {"notes": ["VASP then ran DD-RSH-CAM on six of the defect's structures and on the perfect cell, with the atoms held. Those are the states that were stable in r²SCAN or might become so, and the hybrid hasn't tested any other charge. The valence-band top is the perfect cell's highest level, moved by r²SCAN's step from its k-point to the true top, and the gap of 0.6 eV is DD-RSH-CAM's by our DFT code. These values leave out spin–orbit coupling, which hardly changes the ground state's gap. DD-RSH-CAM's share of exact exchange falls from 100% at short range to 4% at long range, which is the inverse of the crystal's electronic permittivity, and is half way between at 0.3 Å. Where a band edge is made of d levels whose shell isn't full, DD-RSH-CAM's gap can be far too wide: by 1 to 3 eV in the monoxides from MnO to NiO (Liu et al., 2020, J. Phys.: Condens. Matter 32, 015502). In our tests it is 0.7 eV too wide in TiO₂, whose shell is empty, and in LiCoO₂, whose cobalt has no moment, it is 6.5 eV where HSE06 gives 4.2.", "Its levels in DD-RSH-CAM aren't settled, since not every run finished soundly.", "Counting from the valence-band top, the study from r²SCAN's energies, in HSE06's gap of 1.3 eV, has (+1/0) at 0.63 eV; (0/−1) at 0.75 eV; (−1/−2) at 1.14 eV. That puts (+1/0) 0.68 eV, (0/−1) 0.56 eV and (−1/−2) 0.17 eV below HSE06's conduction-band bottom.", "These further numbers aren't settled. A state at a charge of 0 isn't counted, since some of the charge is in a band. If it is counted, then by DD-RSH-CAM's own states, at 0 and −4, the charge is 0 throughout the gap. The energy of so spread an electron depends on the cell. At its one k-point, the perfect crystal's lowest empty level lies 0.00 eV above the conduction-band bottom, and the electron gains up to 0.08 eV by exchange with itself.", "The remaining notes are on the crystal's structure and ground state.", "Without spin–orbit coupling, a narrow gap in r²SCAN of a compound of Sb, Te, Hg or Tl can be too wide as well as too narrow."]}, "run_times": {"this_property": ["Our DFT code, r²SCAN DFPT permittivity and Born charges with their ground state (12 atoms, 120 k-points, further k-points of its own for the field's response): 25 s on 16 vCPUs (AMD EPYC).", "Our DFT code, RPA@r²SCAN dielectric matrix at one q-point with its ground state (12 atoms, 4 k-points, 823 empty bands, 150 eV screening cutoff): 23 s on 16 vCPUs (AMD EPYC).", "Our DFT code, DD-RSH-CAM single point, 2 runs (12 atoms, 80 k-points): 2.1 to 2.7 min each on 16 vCPUs (AMD EPYC).", "Our DFT code, DD-RSH-CAM's screened stand-in single point with band energies (12 atoms, 80 k-points, bands at 4 k-points): 2.8 min on 16 vCPUs (AMD EPYC).", "Our DFT code, r²SCAN single point (12 atoms, 48 k-points): 9 s on 4 vCPUs (AMD EPYC).", "Our DFT code, HSE06 single point with band energies (12 atoms, 80 k-points, bands at 4 k-points): 2.6 min on 16 vCPUs (AMD EPYC).", "Our DFT code, HSE06 single point (12 atoms, 80 k-points): 82 s on 16 vCPUs (AMD EPYC).", "Our DFT code, r²SCAN single point with band energies (12 atoms, 96 k-points, bands at 4 k-points): 12 s on 4 vCPUs (AMD EPYC).", "Our DFT code, r²SCAN DFPT Γ-point phonons, permittivity and Born charges with their ground state (12 atoms, 120 k-points, further k-points of its own for the field's response): 58 s on 16 vCPUs (AMD EPYC).", "pydefect, finite-size charge corrections, 25 runs: 2 to 3 s each on 4 vCPUs, summing to 53 s.", "Its runs, timed or not, include those on the perfect crystal, and the semilocal search for the defect's structures."]}}